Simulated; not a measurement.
{"formula": "C2H2CaO4", "space_group": "P4_32_12", "property": "Pockels effect", "method": {"name": "r²SCAN perturbation theory for χ⁽²⁾, the Raman tensors and the Born charges, and r²SCAN+rVV10 finite displacements for the vibrations at Γ, in a clamped cell at 0 K and at low optical frequency", "program": "The DFT code, with our own scripts for combining those by Veithen, Gonze and Ghosez's formula", "known_error": "The error of these figures isn't known, since our tests against measurement counted no such run."}, "notes": ["The remaining notes are on the crystal's structure and ground state.", "The gap in r²SCAN+rVV10 is typically 20 to 30% too narrow, by our tests."], "structure": {"cell": {"a": 6.793, "c": 8.912}, "sites": [["Ca", "4a", 0.211, 0.211, 0], ["H", "8b", 0.1086, 0.6733, 0.1855], ["C", "8b", 0.1806, 0.701, 0.0766], ["O", "8b", 0.0552, 0.2784, 0.245], ["O", "8b", 0.1251, 0.7843, 0.4612]], "relaxed_in": "r²SCAN+rVV10", "starting_structure": "a measured one from the Crystallography Open Database"}, "values": {"largest_r_pm_per_V": null, "largest_n3r_pm_per_V": null, "largest_n3r_over_the_permittivity_along_the_field_pm_per_V": null}, "ground_state": {"method": "r²SCAN+rVV10", "program": "dft", "energy_above_hull_meV_per_atom": 147, "magnetic_order": "none"}, "notes_on_the_results": {"notes": ["This run failed a check, so its figures are only in these notes, as calculated, and aren't given as values. The clamped permittivity, which follows the same vibrations, rests on a polar vibration so soft, at 40 cm⁻¹, that a small error in the forces would change it by more than a fifth. That vibration's kinetic energy is 64% O and 29% Ca.", "The electrons' response keeps r²SCAN's own gap, which is about 5.2 eV on its k-mesh, though a mesh can miss the band edges. The cell is clamped, as above its acoustic resonances, so the part that a piezoelectric strain adds is left out.", "r in pm/V, with its electrons' and its ions' parts in brackets, and x, y and z along a, b and c: r₄₁ = +0.28 (0.00, +0.28), and symmetry gives the rest.", "The largest coefficient for any polarisation of the light and direction of the field is 0.28 pm/V, for light polarised at θ = 45° from z, at any φ, and a field at θ = 90° and at the light's φ plus 90°. The clamped permittivity along that field is 5.96.", "Of that coefficient, taken as positive, the electrons give 0.00 pm/V and the ions +0.28. The ions' largest parts come from the vibrations at 242 cm⁻¹ (+0.52 pm/V, with its kinetic energy 47% on O, 19% on Ca, 18% on H and 17% on C), 76 cm⁻¹ (−0.27 pm/V, with 51% on O and 37% on Ca) and 85 cm⁻¹ (+0.26 pm/V, with 94% on O). An assumed error of 0.06 eV/Å² in the force constants could change the largest r by about 0.20 pm/V.", "The electrons' refractive index n at low frequency is 1.566 for light polarised across c and 1.541 along it. A field E changes the refractive index n by −n³rE/2.", "The product n³r reaches 1.05 pm/V, for about the same light and field as r.", "The ratio of n³r to the clamped permittivity along the field reaches 0.18 pm/V, for about the same light and field as r."]}, "run_times": {"this_property": ["r²SCAN DFPT Raman tensors and χ⁽²⁾ with their ground state (36 atoms, 18 k-points, further k-points of its own for the field's response): 2.1 min on 16 vCPUs (Intel Xeon).", "r²SCAN+rVV10 finite-difference Γ-point phonons with their ground state (36 atoms, 36 k-points): 1.9 min on 16 vCPUs (AMD EPYC).", "r²SCAN DFPT permittivity and Born charges with their ground state (36 atoms, 36 k-points, further k-points of its own for the field's response): 15 s on 16 vCPUs (AMD EPYC).", "Together these used 68 vCPU-minutes."]}}